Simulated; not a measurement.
{"material": "amorphous Si₅₁C₂₁N₁₅H₁₃ at 2.253 g/cm³", "nominal_atomic_percent": {"C": 21.0, "H": 13.0, "N": 15.0, "Si": 51.0}, "how_its_cells_were_made": "Learned potentials (NEPs) cooled 6 melts of about 110 atoms (starting temperature 3300 to 3700 K) at 7.7 to 31 K/ps, at the stated density. Of several coolings of each, the amorphous one of lowest energy was annealed by the learned potential PET-MAD. The amorphous ones were 6 from the NEP fitted to PBEsol. VASP, in r²SCAN+rVV10 without spin, then relaxed each glass's atoms at 0 K. Springs hindered gas molecules from forming while it was hot. The density is an input. So fast a quench leaves far more dangling bonds than a real film has, and the composition may really crystallise or unmix.", "cell": "Number 3 of 6. One cell's values scatter about the glass's.", "atoms_in_the_cell": {"C": 23, "H": 14, "N": 16, "Si": 56}, "structure": {"method": "A learned potential's quench, last relaxed in r²SCAN+rVV10 by our DFT code.", "cubic_cell_side_angstrom": 11.544, "positions_angstrom": {"C": [[11.5, 10.89, 5.55], [0.22, 11.46, 10.97], [1.12, 8.63, 0.9], [1.8, 6.9, 3.58], [4.02, 8.8, 2.7], [4.75, 2.85, 9.57], [2.37, 9.74, 5.03], [2.45, 3.26, 7.59], [1.27, 9.83, 8.35], [4.52, 0.08, 1.62], [7.33, 5.0, 2.9], [1.48, 10.81, 2.32], [0.19, 2.46, 5.4], [11.06, 3.82, 8.7], [0.16, 1.19, 8.2], [11.13, 8.74, 3.65], [1.93, 4.81, 1.13], [2.87, 4.08, 4.41], [0.59, 7.82, 6.28], [4.4, 5.76, 2.84], [3.47, 6.81, 5.65], [5.19, 2.81, 3.01], [6.36, 7.42, 1.2]], "H": [[8.91, 11.39, 6.43], [6.81, 7.3, 3.99], [7.11, 0.19, 5.1], [5.36, 7.17, 7.75], [8.37, 10.08, 8.22], [7.04, 4.12, 10.43], [4.16, 7.42, 11.15], [9.96, 6.6, 4.94], [3.25, 10.08, 0.34], [5.13, 2.38, 5.74], [8.54, 7.65, 8.37], [2.51, 9.44, 10.51], [9.14, 10.26, 10.42], [4.63, 11.17, 5.76]], "N": [[2.46, 2.18, 1.87], [3.67, 6.99, 0.39], [10.17, 10.15, 1.37], [8.51, 8.23, 2.31], [4.9, 4.38, 0.5], [8.88, 10.49, 3.94], [7.22, 0.78, 2.46], [6.5, 2.16, 0.5], [11.31, 2.69, 0.66], [1.88, 2.64, 10.49], [2.34, 0.63, 6.53], [9.5, 8.91, 6.2], [0.74, 5.13, 6.06], [9.09, 0.87, 0.35], [3.18, 0.96, 3.96], [3.14, 5.31, 9.89]], "Si": [[7.27, 11.11, 3.68], [0.82, 10.2, 4.0], [5.86, 3.39, 10.98], [10.05, 2.89, 4.83], [5.5, 1.49, 8.42], [3.29, 1.68, 10.11], [10.92, 4.97, 7.33], [8.05, 1.8, 1.3], [0.56, 0.95, 6.35], [2.57, 5.33, 2.89], [2.97, 9.38, 9.11], [10.19, 2.2, 8.88], [4.69, 7.27, 1.77], [1.13, 9.59, 6.46], [3.24, 11.4, 5.27], [10.61, 1.38, 11.16], [10.6, 7.9, 5.28], [9.66, 10.51, 5.51], [3.45, 5.31, 0.06], [5.53, 4.47, 2.16], [1.07, 2.88, 8.85], [4.37, 5.43, 4.7], [6.11, 2.78, 4.68], [2.77, 0.54, 2.34], [2.58, 9.41, 1.64], [3.38, 2.61, 3.42], [0.65, 11.34, 9.25], [11.28, 8.8, 9.16], [3.24, 1.54, 7.67], [8.07, 1.75, 5.46], [0.86, 7.64, 10.9], [9.22, 8.9, 7.93], [2.36, 6.74, 9.16], [0.33, 5.85, 0.8], [5.42, 10.12, 2.48], [6.82, 4.94, 4.84], [8.89, 10.64, 0.29], [5.36, 10.48, 9.41], [9.65, 9.38, 2.81], [4.06, 6.51, 7.38], [7.22, 9.01, 1.28], [1.53, 3.01, 0.65], [8.76, 3.73, 2.56], [3.73, 4.27, 8.6], [0.5, 7.58, 2.45], [7.93, 2.33, 7.71], [3.12, 8.19, 4.28], [4.24, 11.39, 11.32], [1.56, 6.52, 5.43], [5.7, 1.46, 1.89], [1.57, 3.65, 5.8], [0.27, 10.36, 0.89], [0.28, 6.98, 7.92], [8.67, 4.33, 6.36], [7.38, 6.92, 2.62], [10.4, 4.11, 1.02]]}}, "density": {"method": "It's an input.", "g_per_cm3": 2.25}, "pressure": {"method": "The static pressure at that density, in r²SCAN+rVV10 by our DFT code.", "known_error": "It was within 1.5 GPa of VASP's in 19 films. It depends on the quench, and isn't a prediction of a deposited film's stress.", "gpa": -3.0}, "thermal_conductivity": {"method": "Calculated by the harmonic theory of Allen and Feldman, in r²SCAN+rVV10 without spin, by our plane-wave PAW DFT code. That relaxed the cell's atoms again at its volume, to 0.003 eV/Å, and found its force constants by perturbation theory, at 500 eV and the k-point (¼, ¼, ¼). They were interpolated to 4×4×4 wavevectors. The long-ranged forces of the Born charges are left out in this cell, where the filled and empty levels at that k-point, which may be a defect's, lie within 0.5 eV, and the levels there are smeared by 0.05 eV. A mode's diffusivity sums its couplings to the others by the heat flux, and we gave that sum's delta function a Gaussian's standard deviation of 1.5 meV, which is four spacings of the lower half of the modes. The modes have Bose–Einstein statistics, and the structure is frozen at every temperature. Anharmonicity, the long free paths of sound waves, any electrons' heat and a film's interfaces are left out.", "known_error": "It failed its check, and can read far too low. For 17 films of silicon nitride, silicon and carbon at room temperature, it gave a median 0.7 of the measured value, and 0.4 to 1.0 for eight in ten. It told them apart no better than one constant does. Hydrogenated silicon came out at a third of the measured value, and a bulk diamond-like carbon at under a tenth. Three carbon films read 0.8 to 1.5 at room temperature, and 0.4 to 0.9 at 100 K.", "cautions": ["Some of these results are doubtful; see the notes after them."], "at_300_k_w_per_m_k": 0.759, "along_x_y_and_z_at_300_k_w_per_m_k": [0.715, 0.827, 0.735], "by_temperature_w_per_m_k": {"100 K": 0.348, "150 K": 0.516, "200 K": 0.629, "250 K": 0.706, "300 K": 0.759, "400 K": 0.825, "500 K": 0.861, "600 K": 0.883}, "notes_on_the_results": {"cautions": ["In this cell, halving or doubling the Gaussian changes the value at 100 K by 12%."]}}, "run_times": ["r²SCAN+rVV10 relaxation, perturbation theory and Allen–Feldman sums in our DFT code (109 atoms): 602 s on 16 vCPUs (AMD EPYC)."]}